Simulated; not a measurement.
{"material": "amorphous Nb₅₁Ti₂₇La₂₂ oxide", "family": "optical oxide films and glasses", "design": {"base": "Nb", "second": "Ti", "second_percent": 27, "third": "La", "third_percent": 22, "fourth": null, "fourth_percent": 0}, "nominal_atomic_percent": {"La": 7.0, "Nb": 16.22, "O": 68.2, "Ti": 8.59}, "method": "One cell of this glass, which learned potentials quenched from the melt and DFT then relaxed. One cell's values scatter about the glass's. Springs kept the hot anions from pairing. So fast a quench leaves more disorder than a real glass has, and the composition may really crystallise or unmix. VASP then calculated the cells in r²SCAN+rVV10 at one k-point, without spin. A cell counts as relaxed if no force is over 0.15 eV/Å. A learned potential proposes how the ions follow a strain or a field, and directions in which it slides are pinned. That can leave one cell's modulus a fifth too high. The moduli are Voigt's averages, an upper bound. Neighbours are counted within 1.32 times the cation's usual distance to its three nearest anions, and their means are over the cations. The mean bond length averages each kind of bond's median. The formation energy is from the elements' crystals and molecules, whose runs had their own cutoff and k-meshes, with no correction. The electrons' responses are plain r²SCAN's. The spectrum is of independent electrons on a finer mesh, with the empty bands raised by HSE06's shift. Tauc's line is fitted where α is 30,000 to 200,000 per cm, and no gap is given where it ends well below the cells' lowest transitions. The index is at 633 nm, from ε∞ in a finite field, with that spectrum's dispersion.", "check_against_measurements": {"summary": "Against measurements on dense films and bulk glasses of oxides and oxynitrides, this method's mean error, and its root-mean-square error in a change, were: density 1% low and 5% (45 cases); Young's modulus 18% low and 21% (29 cases); index 1% high and 3% (34 cases); dielectric constant κ 3% low and 37% (76 cases); Tauc gap 13% low and 23% (31 cases, and 1 with no value). Over amorphous materials of all sorts, they were 1% high and 2% for 50 bond lengths, and 1% high and 13% for 53 coordination numbers. No formation energy or thermal conductivity was compared.", "properties": {"density": {"bar": "met", "least_change_taken_as_resolved": "12%"}, "Young's modulus": {"bar": "missed, with an error in a change of 21% (23% among films), against a bar of 11% and 64% for predicting no change", "least_change_taken_as_resolved": "26%"}, "refractive index": {"bar": "missed, with an error in a change of 4.1% among films, against a bar of 3.5% and 19% for predicting no change", "least_change_taken_as_resolved": "7%"}, "dielectric constant κ": {"bar": "missed, with an error in a change of 37% (45% among films), against a bar of 15% and 90% for predicting no change", "least_change_taken_as_resolved": "57%"}, "Tauc gap": {"bar": "missed, with an error in a change of 23%, against a bar of 9% and 39% for predicting no change", "least_change_taken_as_resolved": "26%"}, "mean bond length": {"bar": "missed, with an error in a change of 2.7% among films, against a bar of 2% and 22% for predicting no change", "least_change_taken_as_resolved": "4%"}, "mean coordination number": {"bar": "missed, with an error in a change of 13% (15% among films), against a bar of 10% and 69% for predicting no change", "least_change_taken_as_resolved": "17%"}}}, "atoms_in_the_cell": {"La": 8, "Nb": 16, "O": 68, "Ti": 8}, "density_g_per_cm3": 4.882, "youngs_modulus_gpa": 80.059, "mean_coordination": 6.094, "mean_bond_length_angstrom": 2.126, "formation_energy_ev_per_atom": -3.212, "static_dielectric_constant": 22.591, "refractive_index": 2.17, "tauc_gap_ev": 4.394, "bulk_modulus_gpa": 70.45, "shear_modulus_gpa": 30.543, "electronic_dielectric_constant": 4.491, "hse06_gap_between_levels_at_gamma_ev": 4.39, "failures": [], "structure_from_the_learned_potential": {"cubic_cell_side_angstrom": 11.113, "positions_angstrom": {"La": [[10.791, 3.319, 3.076], [0.812, 2.856, 7.428], [8.181, 1.379, 0.584], [0.19, 6.278, 10.46], [3.572, 5.169, 9.237], [4.162, 8.801, 1.149], [7.681, 8.258, 6.451], [8.506, 8.649, 10.949]], "Nb": [[11.018, 7.988, 7.471], [4.837, 2.327, 0.361], [2.927, 5.498, 2.175], [0.595, 3.082, 10.837], [7.582, 5.485, 8.95], [2.481, 8.801, 9.444], [9.101, 10.69, 3.294], [0.751, 8.578, 2.032], [5.102, 0.215, 8.752], [5.713, 6.365, 3.46], [3.85, 4.446, 5.942], [5.523, 10.727, 4.298], [5.387, 3.086, 3.302], [9.11, 6.981, 3.457], [9.436, 4.694, 6.197], [11.008, 0.264, 9.716]], "O": [[2.276, 9.907, 2.155], [1.361, 0.784, 6.102], [2.37, 7.308, 2.35], [5.127, 4.348, 7.381], [5.676, 9.43, 5.679], [6.229, 1.903, 2.181], [3.933, 7.506, 9.688], [5.039, 6.603, 1.747], [1.243, 1.672, 9.488], [5.524, 3.302, 5.251], [8.859, 8.738, 4.181], [10.784, 3.553, 5.469], [6.043, 1.399, 7.548], [10.289, 6.762, 6.318], [3.887, 2.99, 10.134], [7.295, 0.072, 4.242], [5.399, 9.834, 2.769], [6.607, 4.549, 2.857], [1.513, 1.178, 3.316], [9.286, 10.745, 10.19], [1.19, 4.32, 9.526], [9.649, 9.425, 7.149], [9.409, 5.277, 4.165], [5.995, 9.785, 8.444], [4.123, 3.495, 1.904], [8.569, 5.54, 10.579], [9.797, 0.267, 5.066], [8.084, 3.349, 6.078], [10.098, 7.685, 9.064], [2.741, 3.016, 5.121], [3.729, 10.132, 9.939], [3.286, 8.89, 7.393], [1.0, 9.964, 8.774], [1.442, 2.396, 1.212], [10.442, 0.866, 7.865], [6.131, 8.606, 10.926], [7.304, 3.651, 8.625], [5.567, 7.377, 7.274], [9.539, 1.244, 2.563], [10.112, 4.454, 7.875], [4.277, 5.034, 3.892], [1.83, 8.347, 11.11], [8.153, 6.645, 1.873], [10.853, 9.915, 2.858], [2.627, 5.4, 0.38], [8.754, 3.579, 1.61], [0.885, 9.352, 6.267], [0.741, 11.015, 0.307], [7.575, 7.655, 8.93], [10.956, 4.466, 0.745], [6.455, 3.584, 0.25], [3.684, 0.88, 1.012], [10.581, 8.121, 0.75], [8.201, 10.266, 1.693], [3.509, 0.475, 7.755], [7.254, 6.806, 4.474], [2.62, 4.223, 7.322], [4.469, 1.306, 4.002], [7.929, 5.858, 7.096], [5.842, 0.972, 10.408], [3.457, 6.287, 6.085], [4.638, 7.604, 4.274], [5.898, 5.918, 9.607], [10.124, 2.055, 10.538], [10.976, 7.287, 3.166], [1.571, 4.707, 3.002], [3.363, 10.545, 5.134], [1.472, 7.263, 8.469]], "Ti": [[4.354, 7.934, 6.169], [2.625, 1.27, 4.662], [1.967, 0.542, 1.544], [6.535, 3.088, 7.02], [10.676, 10.838, 6.439], [2.477, 10.418, 6.681], [5.784, 7.942, 9.3], [7.642, 4.747, 1.092]]}}, "structure_relaxed_by_dft": {"cubic_cell_side_angstrom": 11.144, "positions_angstrom": {"La": [[10.816, 3.339, 3.072], [0.815, 2.856, 7.455], [8.193, 1.368, 0.601], [0.215, 6.295, 10.485], [3.59, 5.202, 9.251], [4.163, 8.805, 1.148], [7.691, 8.305, 6.477], [8.518, 8.649, 10.987]], "Nb": [[11.069, 7.983, 7.493], [4.848, 2.337, 0.373], [2.948, 5.517, 2.183], [0.591, 3.087, 10.863], [7.629, 5.547, 8.972], [2.487, 8.85, 9.465], [9.127, 10.719, 3.311], [0.75, 8.607, 2.019], [5.132, 0.227, 8.78], [5.744, 6.374, 3.47], [3.865, 4.454, 5.961], [5.541, 10.755, 4.295], [5.396, 3.099, 3.321], [9.135, 7.013, 3.465], [9.483, 4.716, 6.217], [11.019, 0.263, 9.753]], "O": [[2.279, 9.934, 2.152], [1.373, 0.782, 6.119], [2.365, 7.324, 2.344], [5.147, 4.375, 7.404], [5.675, 9.452, 5.677], [6.227, 1.909, 2.185], [3.943, 7.539, 9.722], [5.039, 6.598, 1.755], [1.237, 1.666, 9.521], [5.537, 3.301, 5.275], [8.886, 8.767, 4.198], [10.812, 3.56, 5.482], [6.076, 1.418, 7.601], [10.376, 6.754, 6.324], [3.91, 3.02, 10.172], [7.319, 0.063, 4.241], [5.402, 9.847, 2.775], [6.622, 4.556, 2.874], [1.52, 1.181, 3.321], [9.308, 10.751, 10.239], [1.202, 4.319, 9.552], [9.688, 9.418, 7.151], [9.425, 5.312, 4.19], [6.016, 9.82, 8.457], [4.134, 3.511, 1.917], [8.595, 5.589, 10.622], [9.84, 0.249, 5.085], [8.102, 3.387, 6.101], [10.113, 7.645, 9.057], [2.767, 3.017, 5.132], [3.741, 10.167, 9.968], [3.288, 8.917, 7.411], [0.964, 9.964, 8.839], [1.417, 2.39, 1.216], [10.48, 0.846, 7.897], [6.139, 8.639, 10.948], [7.321, 3.72, 8.644], [5.567, 7.399, 7.292], [9.563, 1.25, 2.584], [10.138, 4.462, 7.906], [4.308, 5.031, 3.915], [1.838, 8.374, 11.135], [8.141, 6.684, 1.895], [10.872, 9.938, 2.848], [2.637, 5.41, 0.384], [8.776, 3.588, 1.604], [0.901, 9.381, 6.317], [0.743, 11.035, 0.31], [7.589, 7.699, 8.949], [10.986, 4.477, 0.732], [6.466, 3.62, 0.261], [3.681, 0.901, 1.01], [10.606, 8.123, 0.741], [8.226, 10.295, 1.704], [3.534, 0.459, 7.774], [7.271, 6.827, 4.497], [2.631, 4.224, 7.346], [4.48, 1.302, 4.009], [7.985, 5.91, 7.112], [5.856, 0.979, 10.451], [3.482, 6.296, 6.111], [4.647, 7.6, 4.282], [5.923, 5.965, 9.62], [10.142, 2.048, 10.578], [10.994, 7.317, 3.157], [1.59, 4.715, 3.005], [3.375, 10.582, 5.132], [1.491, 7.277, 8.498]], "Ti": [[4.357, 7.958, 6.177], [2.635, 1.274, 4.665], [1.969, 0.545, 1.548], [6.561, 3.117, 7.047], [10.71, 10.847, 6.471], [2.501, 10.457, 6.682], [5.785, 7.975, 9.323], [7.655, 4.762, 1.092]]}}, "run_times": ["melt and quench on the learned potential PET-MAD-S 1.6 (with VASP's single points, to correct its pressure), 6 runs (98 to 104 atoms): 8,110 to 8,867 s each on 4 vCPUs (AMD EPYC).", "r²SCAN+rVV10 relaxation in VASP, 6 runs (98 to 104 atoms): 389 to 2,774 s each on 16 vCPUs (AMD EPYC, Intel Xeon).", "r²SCAN response to a field in VASP, 4 runs (98 to 104 atoms): 3,684 to 5,912 s each on 16 vCPUs (AMD EPYC, Intel Xeon).", "r²SCAN response to a field in VASP (again, by damped steps, as the Born charges had missed their sum rule), 4 runs (98 to 104 atoms): 3,145 to 7,199 s each on 16 vCPUs (AMD EPYC, Intel Xeon).", "r²SCAN+rVV10 force constants in VASP, 4 runs (98 to 104 atoms): 823 to 1,535 s each on 16 vCPUs (AMD EPYC, Intel Xeon).", "r²SCAN+rVV10 elastic constants in VASP, 5 runs (98 to 104 atoms): 1,203 to 3,418 s each on 16 vCPUs (AMD EPYC, Intel Xeon).", "HSE06 levels in VASP, 4 runs (98 to 104 atoms): 333 to 599 s each on 16 vCPUs (AMD EPYC, Intel Xeon).", "r²SCAN optical spectrum in VASP, 4 runs (98 to 104 atoms): 897 to 1,058 s each on 16 vCPUs (AMD EPYC, Intel Xeon).", "r²SCAN+rVV10 elastic constants in VASP, with no result: 1,438 s on 16 vCPUs (Intel Xeon)."]}